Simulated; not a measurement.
{"fragment": "Ni(iPr-amd)2", "formula": "NiC16H34N4", "covered_by": "Ni*, 36 in the cell, or 21.9 a nm²", "abbreviations": {"iPr-amd": "N,N'-diisopropylacetamidinate, C8H17N2"}, "face": "NiAl(110)", "about": "Part of a network of reactions for the thermal atomic layer deposition of NiAl on itself. The slab was cut from the crystal at rev-vdW-DF2's lattice (a = 2.881 Å), and is 6.2 Å thick, with its lowest 50% of atoms held and Al and Ni outermost. In rev-vdW-DF2 it had the lowest surface energy of 8 endings of 5 low-index faces that aren't polar, each in its smallest cell, at chemical potentials midway between those of the film's equilibria with its two neighbouring solids. In rev-vdW-DF2's tests of this slab with Cl, CO and an adatom, a finer k-mesh than the energies' moved an energy of adsorption by up to 0.02 eV (1.2%), a wider cell (where the site was the same) by 0.01 eV (1.1%), and more held layers by 0.04 eV (2.9%), where the percentages are of those energies' mean size.", "method": "Plane-wave PAW DFT in our DFT code. rev-vdW-DF2 made the structures and vibrations, from starts that learned potentials proposed, and r²SCAN+rVV10, optB88-vdW and RPBE are single points on those structures. optB88-vdW is close kin to rev-vdW-DF2, so their agreement shows little. RPBE has no dispersion, so it binds large fragments too weakly, to the slab and to each other. A star marks what is adsorbed. Energies are electronic, with no zero-point energy unless they say so. PET-MAD ran with D3 dispersion. The slab is Al56Ni56, with its lowest 56 atoms held, in a cell of 1.64 nm² by 27.5 Å, with a dipole correction. Its k-mesh is 2×2 shifted for structures and 3×3 for energies, which are extrapolated from a Gaussian smearing of 0.2 eV. Each energy had a search for lower electronic states. rev-vdW-DF2's also tested for a magnet, and the other methods have spin only where it found one. In a bond or a structure the slab's atoms are marked (s) and the layer's (l), and z is from the slab's highest atom under the layer alone. Atoms count as bonded within 1.22 times the sum of their covalent radii plus 0.1 Å, and hollows of different stacking aren't told apart. Wavenumbers are with the slab held still, so by the reduced mass the stretch of a bond to one of its atoms is too low, by up to about half where that atom is much the lighter. The layer is held still too, so the stretch of a heavy atom's bond to one of its light atoms can be several times too low. The layer serves as the surface. Its atoms stay near their places in the lowest arrangement found in which all touch the slab, and none of the slab's moves by over about 1.8 Å. Each energy is taken against that layer alone. Whatever the equation names is added to the whole layer. Whether such a layer would form, or last at a process's temperature, isn't tested here.", "the_layer_alone_in_rev-vdW-DF2": {"copies_by_their_bonds": {"Ni to 2 Al and 1 Ni": 16, "Ni to 2 Al and 2 Ni": 6, "Ni to 1 Al": 6, "Ni to 1 Al and 2 Ni": 4, "Ni to 1 Ni": 4}, "contacts_of_bonding_length_between_copies": {"Ni–Ni": 108}}, "known_errors": ["Against 9 binding energies of H, O and small molecules on Ru, Rh and Ir, derived from measurements, the mean absolute error was 0.33 eV (29% of the mean size) in rev-vdW-DF2, 0.49 (43%) in r²SCAN+rVV10, 0.33 (29%) in optB88-vdW and 0.29 (25%) in RPBE. In rev-vdW-DF2, all of them were too strong. RPBE's error is mostly that of NH₃ and two alkanes, which it binds too weakly or not at all. In rev-vdW-DF2, 7 differences between them of over 0.2 eV (0.61 on average) were 25% off, and 100% had the right sign. So rev-vdW-DF2 missed our pass mark (0.2 eV and 25%, with differences under 50% off and 85% right in sign). Trends between faces are barely tested. No measured case had a halogen, a precursor or a large ligand, or was on Mo or a compound.", "In all 26 whole reactions that were checked against tabulated enthalpies (of metal halides, carbonyls and RuO₄), all four methods put the way from the gaseous precursor to the film too far uphill, by a mean 1.6 to 1.9 eV a molecule (47% to 57% of the mean size). Their spread doesn't show this error, and how it's shared among the steps is unknown.", "That check is of clean faces. Among spectators only two values were checked, water's binding among O on Ru and CO's barrier to burning among O on Rh (with 0.44 of a layer, against the measured 0.5), and the mean absolute error was 0.18 eV (20% of the mean size) in rev-vdW-DF2, 0.33 (37%) in r²SCAN+rVV10, 0.18 (21%) in optB88-vdW and 0.27 (30%) in RPBE. These are too few for a pass.", "A lower arrangement may exist. A fragment that is no step's reactant has seldom had such a start.", "Of 161 random states and tops on covered faces, a search twice as long from another seed found one lower by over 0.1 eV for 29 (18%), by 1.12 eV at most, and only a higher one for 25. It found one for 1 of the 2 that had none.", "In 14 random cases with no spin in the narrower cells, VASP's r²SCAN+rVV10 gave the saddles' heights over their two ends within 0.008 eV of this program's on average (1.0% of their mean size), and 0.04 eV at worst."], "search": "The learned potential PET-MAD relaxed 112 starts, and then 96 changes to the lowest. The starts brought the free molecule down onto the layer, so a lower form may lie behind a barrier. Another learned potential relaxed the lowest again, with more starts. DFT relaxed 5 of the proposed structures. The given state is from one that was taken from the path of a step.", "reaction": "Ni(iPr-amd)2(g) → Ni(iPr-amd)2*", "its_energy_eV": {"covered": {"rev-vdW-DF2": -4.58, "r²SCAN+rVV10": -5.06, "optB88-vdW": -4.81, "RPBE": -1.13, "range": "3.93 eV, 101% of their mean size (0.48 eV without RPBE)", "signs": "agree"}, "clean": {"rev-vdW-DF2": -2.07, "r²SCAN+rVV10": -2.23, "optB88-vdW": -2.36, "RPBE": 1.0}}, "rise_from_the_clean_face_eV": {"rev-vdW-DF2": -2.5, "r²SCAN+rVV10": -2.83, "optB88-vdW": -2.44, "RPBE": -2.13, "range": "0.70 eV, 28% of their mean size (0.39 eV without RPBE)", "signs": "agree"}, "in_rev-vdW-DF2": {"bonded": "Ni to 4 Ni; N to 1 Ni (×4)", "bonded_on_the_clean_face": "Ni to 2 Al and 2 Ni; N to 1 Al (×2)", "bonds_to_the_slab_Å": {"Ni1–Ni(l)": [2.3, 2.38, 2.53, 2.6], "N7–Ni(l)": [1.95], "N18–Ni(l)": [1.94], "N34–Ni(l)": [1.97], "N45–Ni(l)": [1.91]}, "own_bonds_Å": {"C2–C6": 1.51, "Ni1–N7": 1.93, "C6–N7": 1.39, "N7–C8": 1.52, "C8–C10": 1.53, "C8–C14": 1.53, "C6–N18": 1.32, "N18–C19": 1.49, "C19–C21": 1.52, "C19–C25": 1.53, "C29–C33": 1.51, "Ni1–N34": 1.94, "C33–N34": 1.4, "N34–C35": 1.5, "C35–C37": 1.52, "C35–C41": 1.53, "C33–N45": 1.33, "N45–C46": 1.49, "C46–C48": 1.54, "C46–C52": 1.52}, "bader_charge_e": -0.39, "bader_charges_e": {"Ni1": 0.42, "C2": 0.02, "C6": 0.94, "N7": -1.02, "C8": 0.29, "C10": 0.01, "C14": 0.01, "N18": -1.07, "C19": 0.33, "C21": 0.0, "C25": 0.01, "C29": 0.01, "C33": 0.89, "N34": -1.01, "C35": 0.32, "C37": 0.0, "C41": 0.02, "N45": -1.06, "C46": 0.33, "C48": 0.02, "C52": 0.01}, "work_function_eV": {"the_layer_alone": 5.33, "with_it": 3.66}, "moment_of_the_cell_μB": {"the_layer_alone": 5.74, "with_it": 4.42}, "wavenumbers_cm-1": "45 49 57 66 71 74 84 92 94 102 111 121 127 138 148 153 156 165 180 183 186 190 194 210 214 219 228 229 244 251 255 273 286 291 292 317 322 331 344 382 395 418 421 430 434 466 472 489 495 523 534 554 580 638 666 772 797 810 813 859 860 886 893 896 896 902 906 928 928 931 939 970 981 985 1000 1006 1016 1080 1089 1095 1099 1107 1110 1112 1120 1138 1142 1155 1158 1229 1242 1260 1278 1278 1294 1296 1321 1333 1333 1335 1337 1345 1347 1349 1355 1357 1360 1361 1368 1385 1400 1402 1407 1410 1411 1415 1420 1424 1424 1427 1430 1433 1436 1440 1441 1444 1447 1450 1456 1459 1461 2842 2843 2863 2863 2870 2887 2924 2928 2930 2943 2946 2947 2951 2958 2964 2968 2969 2980 2991 2994 2997 3001 3003 3005 3005 3006 3014 3014 3015 3017 3024 3045 3047 3131", "structure_Å": "Ni1 0.00 0.00 3.82; C2 -0.90 -2.39 6.68; H3 -1.23 -3.39 6.97; H4 -1.53 -1.66 7.22; H5 0.13 -2.25 7.02; C6 -1.03 -2.17 5.19; N7 0.11 -1.81 4.46; C8 1.49 -2.20 4.95; H9 2.09 -2.10 4.02; C10 2.13 -1.21 5.92; H11 1.69 -1.21 6.93; H12 3.20 -1.46 6.02; H13 2.06 -0.18 5.52; C14 1.61 -3.67 5.36; H15 2.68 -3.95 5.33; H16 1.08 -4.31 4.64; H17 1.24 -3.88 6.37; N18 -2.20 -2.27 4.59; C19 -3.37 -2.67 5.42; H20 -3.17 -2.39 6.46; C21 -4.65 -1.95 5.02; H22 -4.52 -0.86 4.99; H23 -5.44 -2.19 5.75; H24 -5.00 -2.27 4.03; C25 -3.54 -4.19 5.37; H26 -3.78 -4.51 4.34; H27 -2.63 -4.73 5.67; H28 -4.37 -4.51 6.02; C29 0.63 4.05 5.27; H30 1.53 4.67 5.19; H31 0.26 4.10 6.31; H32 -0.13 4.49 4.61; C33 0.91 2.65 4.78; N34 -0.17 1.81 4.50; C35 -1.36 2.07 5.37; H36 -1.58 3.15 5.36; C37 -2.60 1.34 4.90; H38 -2.42 0.26 4.79; H39 -3.42 1.49 5.63; H40 -2.95 1.72 3.93; C41 -1.01 1.63 6.80; H42 -0.11 2.12 7.19; H43 -1.85 1.85 7.48; H44 -0.83 0.54 6.82; N45 2.15 2.24 4.51; C46 3.29 2.86 5.24; H47 3.47 3.89 4.86; C48 3.05 2.88 6.75; H49 3.97 3.22 7.26; H50 2.83 1.86 7.11; H51 2.24 3.54 7.06; C52 4.55 2.03 4.98; H53 4.80 1.99 3.91; H54 4.42 1.00 5.34; H55 5.41 2.49 5.50; Ni(l) 1.04 0.12 1.52; Ni(l) 0.01 -2.00 2.53; Ni(l) -0.27 1.89 2.53; Ni(l) -1.26 -0.25 1.56; Ni(l) -2.48 -2.00 2.69; Ni(l) 2.32 1.77 2.66"}, "notes": ["Ni(iPr-amd)2* is bound differently on the clean face (Ni to 2 Al and 2 Ni; N to 1 Al (×2)), so the two faces' values are of unlike states."], "doubts": ["Some of these results are doubtful; see the notes after them."], "notes_on_the_results": {"doubts": ["Ni(iPr-amd)2* has a moment in r²SCAN+rVV10 and RPBE that differs from rev-vdW-DF2's by over 2 μB, so that energy may include the slab's own magnetism.", "The layer alone has a moment in r²SCAN+rVV10 and RPBE that differs from rev-vdW-DF2's by over 2 μB, so that energy may include the slab's own magnetism.", "The layer alone had the program's warning on its electronic state: unconfirmed state."]}, "run_times": ["a search for a fragment's layers with the learned potential PET-MAD (151 atoms): 4,336 s on 16 vCPUs (AMD EPYC).", "anneals by molecular dynamics, and relaxations with a learned potential, and not DFT (148 atoms): 65 s on one shared H100.", "relaxations with a learned potential, and not DFT, 2 runs (148 to 203 atoms): 2 to 71 s each on one shared H100.", "rev-vdW-DF2 relaxation of a slab in our DFT code, 10 runs (148 to 203 atoms): 333 to 2,075 s each on 16 vCPUs (AMD EPYC, Intel Xeon).", "rev-vdW-DF2 single point on a slab in our DFT code, with a search for lower electronic states, 3 runs (148 to 203 atoms): 835 to 1,083 s each on 32 vCPUs (AMD EPYC).", "a search for a fragment's poses with the learned potential PET-MAD (203 atoms): 6,289 s on 16 vCPUs (Intel Xeon).", "r²SCAN+rVV10 single point on a slab in our DFT code, with a search for lower electronic states, 2 runs (148 to 203 atoms): 904 to 1,144 s each on 32 vCPUs (AMD EPYC).", "optB88-vdW single point on a slab in our DFT code, with a search for lower electronic states, 2 runs (148 to 203 atoms): 410 to 424 s each on 32 vCPUs (AMD EPYC).", "RPBE single point on a slab in our DFT code, with a search for lower electronic states, 2 runs (148 to 203 atoms): 312 to 380 s each on 32 vCPUs (AMD EPYC).", "rev-vdW-DF2 single point on a slab in our DFT code, with a search for lower electronic states (148 atoms): 471 s on 16 vCPUs (AMD EPYC).", "rev-vdW-DF2 force constants of an adsorbate by finite differences in our DFT code, 10 runs (203 atoms): 2,050 to 7,957 s each on 16 vCPUs (AMD EPYC, Intel Xeon)."]}